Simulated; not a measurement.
{"formula": "C14H8I2N4", "space_group": "P2_1/c", "property": "relaxed structure and formation energy", "method": {"name": "r²SCAN+rVV10", "program": "dft", "known_error": "On molecular and organic crystals with hydrogen in our tests, none with a Hubbard U, it put 14 formation energies 0.1 eV per atom below their measured enthalpies, and made volumes 5% too small, on average. Its competing phases and elements may have used any of our builds. Put on one zero, their energies agreed within 0.13 meV per atom in nine of ten, but about one magnetic run in fifty ended in another state."}, "notes": ["The values with spin–orbit coupling rest on a further run, with no atom moved. All the others leave it out.", "The hull is built from a list of measured and predicted phases of these elements, in the same method. Most of those were relaxed by a learned potential and then loosely by DFT, which in a few left the potential's cell as it was.", "The formation energy leaves out zero-point energy, which matters with so much hydrogen.", "The cohesive energy is relative to free atoms, and not to free molecules.", "An organic compound can lie far above the hull and still keep, since its bonds change only over high barriers.", "The groups are judged by their atoms' distances, and leave out bonds to metals.", "A label such as C1 counts that element's sites, in the structure's order.", "The formation energy is relative to graphite, H₂ molecules, N₂ molecules and solid I₂.", "Our list of phases has no other structure of this formula, so none was compared.", "In a crystal of molecules, the gap in r²SCAN+rVV10 was typically 35 to 45% narrower than by G₀W₀ in our tests.", "With spin–orbit coupling a gap in r²SCAN+rVV10 is usually too narrow, so it needn't be nearer the real one than the gap without."], "values": {"formation_energy_eV_per_atom": 0.244, "energy_above_hull_meV_per_atom": 462, "cohesive_energy_eV_per_atom": 5.07, "band_gap_eV": 2.29, "gap_is_direct": true, "least_direct_gap_eV": 2.29, "density_g_per_cm3": 2.15, "volume_Å3_per_atom": 13.43, "magnetic_order": "none", "formation_energy_with_spin_orbit_eV_per_atom": 0.246, "band_gap_with_spin_orbit_eV": 2.05, "least_direct_gap_with_spin_orbit_eV": 2.05, "covalent_groups_of_non_metals_per_formula_unit": {"C6H4N2": 2, "C2I2": 1}, "dimensions_of_bonding": 0, "is_polar": false, "nearest_neighbours_Å": {"C–H": 1.08, "C–N": 1.16, "C–C": 1.22, "C–I": 2.02}, "neighbours": {"C1 and C2": "1 H at 1.09 Å, 1 N at 1.33 to 1.34 Å and 1 C at 1.39 Å (N–C–C 123°)", "C3 and C4": "1 H at 1.08 Å and 2 C at 1.39 to 1.40 Å (C–C–C 118°)", "C5": "3 C (2 at 1.40 and 1 at 1.43 Å)", "C6": "1 N at 1.16 Å and 1 C at 1.43 Å (N–C–C 178°)", "C7": "1 C at 1.22 Å and 1 I at 2.02 Å (C–C–I 176°)", "H1, H2, H3 and H4": "1 C at 1.08 to 1.09 Å", "N1": "2 C at 1.33 and 1.34 Å (119° apart)", "N2": "1 C at 1.16 Å", "I": "1 C at 2.02 Å"}, "lowest_mixture_of_other_formulas": [{"formula": "C", "share_of_atoms": 0.5}, {"formula": "NH4I", "space_group": "P4/nmm", "share_of_atoms": 0.429, "formation_energy_eV_per_atom": -0.499, "structure_is_from": "the Materials Project"}, {"formula": "N2", "space_group": "P4_2/mnm", "share_of_atoms": 0.071, "formation_energy_eV_per_atom": -0.047, "structure_is_from": "the Materials Project"}], "energy_above_that_mixture_meV_per_atom": 462}, "structure": {"cell": {"a": 4.157, "b": 6.76, "c": 27.107, "beta": 99.11}, "sites": [["C", "4e", 0.0273, 0.0198, 0.1576], ["C", "4e", 0.0483, 0.2517, 0.0961], ["C", "4e", 0.103, 0.6072, 0.8785], ["C", "4e", 0.1267, 0.6494, 0.314], ["C", "4e", 0.1922, 0.6599, 0.8328], ["C", "4e", 0.3485, 0.5163, 0.8061], ["C", "4e", 0.4582, 0.5709, 0.0113], ["H", "4e", 0.0872, 0.6295, 0.6708], ["H", "4e", 0.1215, 0.2136, 0.5603], ["H", "4e", 0.1505, 0.4606, 0.8939], ["H", "4e", 0.1961, 0.6048, 0.2789], ["N", "4e", 0.1127, 0.0694, 0.1138], ["N", "4e", 0.4742, 0.1047, 0.2858], ["I", "4e", 0.3198, 0.7071, 0.5532]], "relaxed_in": "r²SCAN+rVV10", "before_relaxation": {"source": "a measured one from the Crystallography Open Database", "space_group": "P2_1/c", "cell": {"a": 4.242, "b": 7.006, "c": 27.808, "beta": 95.61}, "sites": [["C", "4e", 0.0256, 0.028, 0.1576], ["C", "4e", 0.0273, 0.2334, 0.0954], ["C", "4e", 0.1165, 0.6264, 0.8799], ["C", "4e", 0.1243, 0.6607, 0.3149], ["C", "4e", 0.1954, 0.6631, 0.835], ["C", "4e", 0.3499, 0.5203, 0.8079], ["C", "4e", 0.4588, 0.5645, 0.011], ["H", "4e", 0.0753, 0.5912, 0.671], ["H", "4e", 0.0761, 0.2401, 0.5642], ["H", "4e", 0.159, 0.5076, 0.894], ["H", "4e", 0.1745, 0.631, 0.284], ["N", "4e", 0.0998, 0.0633, 0.1136], ["N", "4e", 0.4737, 0.0956, 0.2888], ["I", "4e", 0.3186, 0.7183, 0.5525]]}}, "measured": ["Measured at 296 K: a = 4.242 Å, b = 7.006 Å, c = 27.808 Å and β = 95.61° (Torubaev and Skabitskiy, CrystEngComm, 2019; COD 7234217). The relaxed volume is 8.6% smaller. In the measured cell, the relaxed fractional coordinates put every atom but H within 0.16 Å of its measured place, and every H within 0.34 Å. A measured place of H is often rough, above all where it was found with X-rays, which hardly see H and put it too near the atom that it is bonded to. One C atom's nearest C in the measured crystal lies at 1.16 Å, and in the relaxed one those two lie 1.22 Å apart. One C atom's nearest N in the measured crystal lies at 1.13 Å, and in the relaxed one those two lie 1.16 Å apart. Either the calculation or the measurement may be at fault, since published coordinates are often much less sure than the cell."], "notes_on_the_results": {"notes": ["DFT reaches this structure both by itself and after a learned potential has taken the relaxation's first steps. No distortion of lower symmetry was looked for, except any that an order of spins or orbitals brings, so the crystal may be unstable against one.", "Its volume ends 9% smaller than in the measured structure from which it began. The calculation leaves out thermal and zero-point expansion.", "The strongest bonds, judged by their lengths, form separate C₆H₄N₂ and C₂I₂ groups, and the shortest contact between those is H–N at 2.39 Å. That joins two of one kind of part, and not parts of different kinds. Between atoms other than H it is N–I at 2.72 Å.", "No moments survive from a start with parallel spins.", "The band gap is direct, at Γ."]}, "run_times": {"relaxation_and_ground_state": ["The learned potential PET-MAD, first guess at the structure, which DFT may not use (56 atoms): 20 s on 4 vCPUs (Intel Xeon).", "r²SCAN+rVV10 single point, 3 runs (56 atoms): from 5 s (15 k-points) to 12 s (18 k-points, spin-polarised) on 16 vCPUs (AMD EPYC), summing to 29 s.", "r²SCAN+rVV10 relaxation, 4 runs (56 atoms): from 17 s (18 k-points, 2 steps) to 28 s (48 k-points, 2 steps) on 16 vCPUs, summing to 90 s.", "r²SCAN+rVV10 single point with band energies, 2 runs (56 atoms, 18 k-points): 9 s (bands at 12 k-points) and 17 s (bands at 51 k-points) on 16 vCPUs (AMD EPYC).", "r²SCAN+rVV10+SOC single point with band energies, 2 runs (56 atoms, 15 k-points): 18 s (bands at 12 k-points) and 51 s (with a search for the band edges over many further k-points) on 16 vCPUs.", "Together these used 58 vCPU-minutes."]}}